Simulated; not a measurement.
{"formula": "Ba2V2O5", "space_group": "P4/mmm", "property": "Bader charges", "method": {"name": "r²SCAN+U (U = 1 eV on V), with Bader's analysis of the density", "program": "our DFT code", "known_error": "In our tests on over 100 crystals, our DFT code's and VASP's mean charges of an element differed by 0.01 e in the median, and by about 0.3 e at most, in perchlorates, where our DFT code's match a calculation with all the electrons."}, "notes": ["Sites are numbered by element in the order of the structure's list, and are given only where an element's atoms differ by 0.05 e or more.", "A Bader charge is not an oxidation state: in a salt it's usually smaller, and in an alloy it also counts how the atoms share the space.", "Our own script averages the atoms' charges, and gives any maximum of the density on a bond between two like atoms of a non-metal or metalloid to those atoms.", "Electrons between the atoms, as in an electride, count as an atom's unless the density has a maximum there.", "The remaining notes are on the crystal's structure and ground state.", "r²SCAN+U can choose the wrong magnetic order, or give one to a crystal that really has none."], "caution": "The crystal's structure or ground state is in some doubt; see the notes after the results.", "structure": {"cell": {"a": 3.963, "c": 8.208}, "sites": [["Ba", "1a", 0, 0, 0], ["Ba", "1b", 0, 0, 0.5], ["V", "2h", 0.5, 0.5, 0.2369], ["O", "1c", 0.5, 0.5, 0], ["O", "4i", 0, 0.5, 0.2685]], "relaxed_in": "r²SCAN+U (U = 1 eV on V)", "starting_structure": "a calculated one from the Materials Project"}, "values": {"mean_charges_e": {"Ba": 1.51, "V": 1.86, "O": -1.35}, "charges_of_unlike_sites_e": {"Ba1": 1.56, "Ba2": 1.47}, "mean_basin_volumes_Å3": {"Ba": 22.1, "V": 9.5, "O": 13.1}}, "ground_state": {"method": "r²SCAN+U", "program": "our DFT code", "energy_above_hull_meV_per_atom": 105, "magnetic_order": "antiferromagnetic"}, "notes_on_the_results": {"notes": ["The remaining notes are on the crystal's structure and ground state.", "Another structure of this formula, one from the Materials Project in space group Cmme, lies 10 meV per atom below the crystal.", "The lowest calculated mixture of competing phases rests on the fitted energy of V, with which that metal's compounds are usually off by 0.1 eV for each of its atoms, and seldom by over 0.3. Alloys and other metal-rich compounds of V are left out in r²SCAN+U, and one of them might lower the mixture.", "The crystal comes out as a metal with its U, which suits insulators: a U favours moments, and an order of charges or orbitals that would open a gap can be missed."]}, "run_times": {"this_property": ["Our DFT code, r²SCAN+U single point with Bader charges (9 atoms, 648 k-points, spin-polarised): 60 s on 4 vCPUs (AMD EPYC)."]}}